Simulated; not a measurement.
{"formula": "ErPO4", "space_group": "I4_1/amd", "property": "refractive index and optical absorption", "method": {"name": "r²SCAN by independent particles, moved to HSE06's gap, without excitons, local fields, phonons or spin–orbit coupling", "program": "our DFT code"}, "notes": ["The 4f electrons of Er are held in the core, so every transition from or to them is missing, and the real crystal can absorb light below these onsets.", "The onsets share the error of HSE06's gap. In our tests on 19 crystals other than halides to which it gave over 6 eV, HSE06 missed the measured gap, mostly an edge of absorption, by 0.65 eV on average, and was usually too narrow.", "The remaining notes are on the crystal's structure and ground state.", "Er is calculated as trivalent, with its 4f electrons held in the core, so their moment and levels are left out. Its PAW file is pslibrary's, regenerated with an added f projector that was set by agreement with VASP.", "The gap in r²SCAN is usually too narrow, but the 4f levels that are left out, above all Pr's and Tb's, can really lie inside a wide gap, and make the real one narrower still."], "caution": "The crystal's structure or ground state is in some doubt; see the notes after the results.", "structure": {"origin_choice": 2, "cell": {"a": 6.835, "c": 5.971}, "sites": [["Er", "4a", 0, 0.75, 0.125], ["P", "4b", 0, 0.25, 0.375], ["O", "16h", 0, 0.0741, 0.2138]], "relaxed_in": "r²SCAN", "starting_structure": "a measured one from the Crystallography Open Database"}, "values": {"refractive_index_at_long_wavelengths": 1.73, "electronic_permittivity": 3.0, "refractive_index_at_589_nm": 1.75, "refractive_index_at_589_nm_by_polarisation": {"across c": 1.72, "along c": 1.79}, "birefringence_at_long_wavelengths": 0.07, "birefringence_at_589_nm": 0.072, "abbe_number": 76, "onset_of_direct_absorption_at_1_per_μm_eV": 8.34, "onset_above_band_gap_eV": 0.25, "onset_of_direct_absorption_at_10_per_μm_eV": 8.5, "direct_absorption_at_589_nm_per_μm": 0, "efficiency_of_an_ideal_solar_cell_0.5_μm_thick_by_direct_absorption_percent": 0.0}, "measured": ["Measured: refractive index 1.676 (at 589 nm, in the basal plane).", "Measured: refractive index 1.852 (at 589 nm, along c)."], "ground_state": {"method": "r²SCAN", "program": "our DFT code", "energy_above_hull_meV_per_atom": 0, "magnetic_order_without_4f_moments": "none"}, "notes_on_the_results": {"notes": ["Every transition is moved up by 1.14 eV, which makes the least direct gap 8.09 eV, as in HSE06. That is also its band gap.", "The transition across r²SCAN's least direct gap, at Γ, is forbidden or nearly so: its Kane energy 2|p|²/m is under 0.01 eV. The first transition at that point whose mean Kane energy is 1 eV or more lies 0.75 eV higher.", "Some polarisation reaches 1 per μm at 8.33 eV, and at 8.48 eV all of them do, a spread of 0.15 eV. By axis, it is first reached at 8.33 eV across c and 8.48 eV along c.", "Up to 15 eV, the mean ε₂, smoothed, has peaks of 2.1 at 8.8 eV, 4.7 at 10.7 eV, 4.3 at 11.3 eV and 3.9 at 12.6 eV.", "The remaining notes are on the crystal's structure and ground state.", "Learned potentials relaxed some other structures of this formula and put them higher, and DFT didn't calculate them, so one may still be lower."], "on_the_method": {"known_error": "We have no test with 4f electrons held in the core, and in our tests on 54 other crystals with direct gaps over 1.2 eV, it missed the refractive index measured below the gap by 3% on average."}}, "run_times": {"this_property": ["Our DFT code, HSE06 single point with band energies (12 atoms, 32 k-points, bands at 1 k-point): 19 s on 16 vCPUs (AMD EPYC).", "Our DFT code, r²SCAN single point with independent-particle optics, 2 runs (12 atoms, 5×5×5 k-mesh): 8 s (1 k-point for the optics, 35 empty bands) and 57 s (47 empty bands) on 4 vCPUs (AMD EPYC).", "Together these used 9.4 vCPU-minutes."]}}